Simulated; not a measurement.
{"formula": "Bi2Sn3Te6", "space_group": "R-3m", "property": "relaxed structure and formation energy", "method": {"name": "r²SCAN+rVV10", "program": "dft", "known_error": "On layered crystals in our tests, it missed measured formation enthalpies by 0.08 eV per atom and volumes by 1.9% on average. Its competing phases and elements may have used any of our builds. Put on one zero, their energies agreed within 0.13 meV per atom in nine of ten, but about one magnetic run in fifty ended in another state."}, "notes": ["A learned potential took the relaxation's first steps, and DFT finished it. No distortion of lower symmetry was looked for, except any that an order of spins or orbitals brings, so the crystal may be unstable against one.", "The hull is built from a list of measured and predicted phases of these elements, in the same method. Most of those were relaxed by a learned potential and then loosely by DFT, which in a few left the potential's cell as it was.", "Without spin–orbit coupling, which lowers free atoms of Tl, Pb, Bi and Po, the cohesive energy is too high.", "A label such as Sn1 counts that element's sites, in the structure's order.", "The formation energy is relative to rhombohedral Bi, grey Sn and trigonal Te.", "Our list of phases has no other structure of this formula, so none was compared.", "Without spin–orbit coupling, the gap in r²SCAN+rVV10 of a compound of Pb, Bi or Po can be far wider than the real one, as it is in PbTe and Bi₂Te₃.", "With spin–orbit coupling a gap in r²SCAN+rVV10 is usually too narrow, so it needn't be nearer the real one than the gap without."], "caution": "Some of these results are doubtful; see the notes after them.", "structure": {"cell": {"a": 4.439, "c": 64.201}, "sites": [["Bi", "6c", 0, 0, 0.4512], ["Sn", "3a", 0, 0, 0], ["Sn", "6c", 0, 0, 0.2756], ["Te", "6c", 0, 0, 0.0861], ["Te", "6c", 0, 0, 0.1893], ["Te", "6c", 0, 0, 0.3621]], "relaxed_in": "r²SCAN+rVV10", "before_relaxation": {"source": "a calculated one, made by putting other elements into a structure from the Materials Project or the Crystallography Open Database and relaxing it with the learned potential PET-OMat", "space_group": "R-3m", "cell": {"a": 4.51, "c": 65.047}, "sites": [["Bi", "6c", 0, 0, 0.45], ["Sn", "3a", 0, 0, 0], ["Sn", "6c", 0, 0, 0.2759], ["Te", "6c", 0, 0, 0.0851], ["Te", "6c", 0, 0, 0.1913], ["Te", "6c", 0, 0, 0.3617]]}}, "values": {"formation_energy_eV_per_atom": -0.278, "energy_above_hull_meV_per_atom": 3, "cohesive_energy_eV_per_atom": 3.05, "band_gap_eV": 0.46, "gap_is_direct": true, "least_direct_gap_eV": 0.46, "density_g_per_cm3": 7.0, "volume_Å3_per_atom": 33.2, "magnetic_order": "none", "formation_energy_with_spin_orbit_eV_per_atom": -0.238, "band_gap_with_spin_orbit_eV": 0.0, "states_at_fermi_level_with_spin_orbit_per_eV_per_atom": null, "dimensions_of_bonding": 2, "is_polar": false, "nearest_neighbours_Å": {"Bi–Te": 3.06, "Sn–Te": 3.14}, "neighbours": {"Bi": "6 Te (3 at 3.06 and 3 at 3.28 Å) [BiTe₆ octahedron, angles 85 to 93°]", "Sn1": "6 Te at 3.16 Å [SnTe₆ octahedron]", "Sn2": "6 Te (3 at 3.14 and 3 at 3.17 Å) [SnTe₆ octahedron]", "Te1": "3 Sn at 3.14 Å and 3 Bi at 3.28 Å", "Te2": "3 Bi at 3.06 Å", "Te3": "6 Sn (3 at 3.16 and 3 at 3.17 Å)"}, "lowest_mixture_of_other_formulas": [{"formula": "Bi2SnTe4", "space_group": "R-3m", "share_of_atoms": 0.636, "formation_energy_eV_per_atom": -0.279, "structure_is_from": "the Materials Project"}, {"formula": "SnTe", "space_group": "Fm-3m", "share_of_atoms": 0.364, "formation_energy_eV_per_atom": -0.283, "structure_is_from": "the Materials Project"}], "energy_above_that_mixture_meV_per_atom": 3}, "notes_on_the_results": {"notes": ["The values with spin–orbit coupling rest on a further run, with no atom moved. All the others leave it out. In our tests on four compounds of Pb, formation energies lay 0.12 eV per atom below measured enthalpies on average without the coupling, and 0.03 below with it. Its states at the Fermi level have no value with spin–orbit coupling, since the mesh of k-points doesn't resolve so few.", "With a gap as narrow as this crystal's, r²SCAN+rVV10 can put the wrong valley lowest, as it does in Ge.", "Through its 6 Te, Bi shares edges with 6 Bi and 3 Sn, and corners with 3 Sn. Through its 6 Te, Sn1 shares edges with 12 Sn, and corners with 6 Sn (Sn–Te–Sn 180°). Through its 6 Te, Sn2 shares edges with 3 Bi and 9 Sn, and corners with 3 Bi and 3 Sn (Sn–Te–Sn 180°).", "The strongest bonds, judged by their lengths, form layers, and the shortest contact between those is Te–Te at 3.87 Å.", "The relaxed crystal is itself among the listed phases, one built by analogy with a form of Pb₃Bi₂Te₆.", "No moments survive from a start with parallel spins.", "The band gap is direct, at the zone-boundary point k = (0, 0, 1.5). Here k is in the reciprocal axes of the conventional cell.", "With spin–orbit coupling it has no gap, as the valence and conduction bands overlap by at least 0.04 eV."]}, "run_times": {"relaxation_and_ground_state": ["The learned potential PET-MAD, first guess at the structure, which DFT may not use (11 atoms): 19 s on 4 vCPUs (AMD EPYC).", "r²SCAN+rVV10 single point, 2 runs (11 atoms): 7 s (49 k-points) and 11 s (25 k-points, spin-polarised) on 4 vCPUs (AMD EPYC).", "r²SCAN+rVV10 relaxation, 2 runs (11 atoms): 8 s (49 k-points, 6 steps) and 10 s (169 k-points, 5 steps) on 16 vCPUs (AMD EPYC).", "r²SCAN+rVV10 single point with band energies, 2 runs (11 atoms, 100 k-points): 8 s (bands at 40 k-points) and 11 s (bands at 58 k-points) on 16 vCPUs (AMD EPYC).", "r²SCAN+rVV10 single point with band energies (11 atoms, 100 k-points, bands at 12 k-points): 14 s on 4 vCPUs (AMD EPYC).", "r²SCAN+rVV10+SOC single point with band energies (11 atoms, 49 k-points, bands at 8 k-points): 11 s on 16 vCPUs (AMD EPYC).", "r²SCAN+rVV10+SOC single point with density of states (11 atoms, 64 k-points, 512-point k-mesh for the density of states): 10 s on one H100 GPU.", "Together these used 16 vCPU-minutes and 10 s of an H100."]}}